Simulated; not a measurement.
{"series": "Capture at the levels of Ga_Al–La_Al in α-Al₂O₃", "what_changes": "the charge", "about": "These values are gathered from the members' own records, and the series may have further members that aren't given here. A pair of members is compared in the methods that have both. The methods disagree on it if two put it in opposite orders, each by more than any stated margin, and it's otherwise too close to tell if one is within that margin. Signs are counted likewise. A percentage is null where the mean size is within the margin. Agreement between methods doesn't show that they're right.", "quantities": [{"quantity": "the level above the valence band, in eV", "methods_and_checks": ["DFT, in supercells of 120 to 224 sites, with the screened hybrid HSE06, r²SCAN with 1/ε∞ of exact exchange (DD-r²SCAN), the middle-range hybrid HISS and plain r²SCAN. Each has its own band edges and its own curves, along the line between the two charges' minima. A small v is a vacancy. HSE06's levels passed their lab check, missing 55 measured ones, mostly in Si, Ge and GaN, by 0.13 eV on average (10% of the gap), while HISS's and r²SCAN's failed it. HSE06's differences within a host missed by 0.14 eV, nearly their own mean size, its only three in oxides were about 0.4 eV too shallow, and no gate oxide or silicon nitride was checked."], "members": [{"member": "(+2/+1)", "note": "Its own record has further notes. It's outside the gap in r²SCAN.", "HSE06": 0.34, "DD-r²SCAN": 1.34, "HISS": 0.79, "r²SCAN": -0.16}, {"member": "(+1/0)", "HSE06": 0.84, "DD-r²SCAN": 1.82, "HISS": 1.29, "r²SCAN": 0.31}, {"member": "(0/-1)", "note": "-1 is never the stable charge.", "HSE06": 7.59, "DD-r²SCAN": 8.85, "HISS": 8.44, "r²SCAN": 6.75}, {"member": "(-1/-2)", "note": "-1 is never the stable charge.", "HSE06": 6.97, "DD-r²SCAN": 8.23, "HISS": 7.71, "r²SCAN": 6.22}], "agreement": {"margin": 0.03, "all methods": {"on_each_member's_sign": {"agree": 3}, "on_each_pair's_order": {"agree": 6, "disagree": 0}}, "DD-r²SCAN against HSE06": {"on_each_member's_sign": {"agree": 4, "disagree": 0}, "on_each_pair's_order": {"agree": 6, "disagree": 0}, "mean_difference": 1.13, "mean_absolute_difference_as_percent_of_the_mean_size": 28.6, "mean_absolute_difference_in_changes_between_members_as_percent_of_their_mean_size": 3.9}, "HISS against HSE06": {"on_each_member's_sign": {"agree": 4, "disagree": 0}, "on_each_pair's_order": {"agree": 6, "disagree": 0}, "mean_difference": 0.622, "mean_absolute_difference_as_percent_of_the_mean_size": 15.8, "mean_absolute_difference_in_changes_between_members_as_percent_of_their_mean_size": 5.3}, "r²SCAN against HSE06": {"on_each_member's_sign": {"agree": 3}, "on_each_pair's_order": {"agree": 6, "disagree": 0}, "mean_difference": -0.655, "mean_absolute_difference_as_percent_of_the_mean_size": 16.6, "mean_absolute_difference_in_changes_between_members_as_percent_of_their_mean_size": 4.4}}}, {"quantity": "the mean of the two charges' relaxation energies, in eV", "methods_and_checks": ["DFT, in supercells of 120 to 224 sites, with the screened hybrid HSE06, r²SCAN with 1/ε∞ of exact exchange (DD-r²SCAN), the middle-range hybrid HISS and plain r²SCAN. Each has its own band edges and its own curves, along the line between the two charges' minima. A small v is a vacancy. These missed their lab check: 20 in HSE06, mostly in GaN, were too large by 0.17 eV on average (53% of their mean), as an offset and not a factor, though changes within a host were good to 28%."], "members": [{"member": "(+2/+1)", "note": "Its own record has further notes. HSE06's and r²SCAN's rest on an extended curve.", "HSE06": 1.27, "DD-r²SCAN": 1.65, "HISS": 1.62, "r²SCAN": 0.57}, {"member": "(+1/0)", "note": "r²SCAN's rests on an extended curve.", "HSE06": 1.3, "DD-r²SCAN": 1.61, "HISS": 1.6, "r²SCAN": 0.73}, {"member": "(0/-1)", "note": "-1 is never the stable charge. HSE06's, DD-r²SCAN's, HISS's and r²SCAN's rest on an extended curve.", "HSE06": 1.9, "DD-r²SCAN": 2.06, "HISS": 2.09, "r²SCAN": 1.79}, {"member": "(-1/-2)", "note": "-1 is never the stable charge.", "HSE06": 1.65, "DD-r²SCAN": 1.81, "HISS": 1.84, "r²SCAN": 1.56}], "agreement": {"margin": 0.03, "all methods": {"on_each_member's_sign": {"agree": 4, "disagree": 0}, "on_each_pair's_order": {"agree": 5}}, "DD-r²SCAN against HSE06": {"on_each_member's_sign": {"agree": 4, "disagree": 0}, "on_each_pair's_order": {"agree": 5, "disagree": 0}, "mean_difference": 0.253, "mean_absolute_difference_as_percent_of_the_mean_size": 16.5, "mean_absolute_difference_in_changes_between_members_as_percent_of_their_mean_size": 36.2}, "HISS against HSE06": {"on_each_member's_sign": {"agree": 4, "disagree": 0}, "on_each_pair's_order": {"agree": 5, "disagree": 0}, "mean_difference": 0.258, "mean_absolute_difference_as_percent_of_the_mean_size": 16.8, "mean_absolute_difference_in_changes_between_members_as_percent_of_their_mean_size": 26.3}, "r²SCAN against HSE06": {"on_each_member's_sign": {"agree": 4, "disagree": 0}, "on_each_pair's_order": {"agree": 5, "disagree": 0}, "mean_difference": -0.367, "mean_absolute_difference_as_percent_of_the_mean_size": 24.0, "mean_absolute_difference_in_changes_between_members_as_percent_of_their_mean_size": 102.2}}}, {"quantity": "the classical barrier to capturing an electron, in eV, where the level is in the gap and the curves give one under 2.5", "methods_and_checks": ["DFT, in supercells of 120 to 224 sites, with the screened hybrid HSE06, r²SCAN with 1/ε∞ of exact exchange (DD-r²SCAN), the middle-range hybrid HISS and plain r²SCAN. Each has its own band edges and its own curves, along the line between the two charges' minima. A small v is a vacancy. These missed their lab check: half of 16 in HSE06 were 0.12 to 2.3 eV where the measured activation energy is under 0.09, so a high one doesn't show that the real capture is slow."], "members": [{"member": "(+2/+1)", "note": "Its own record has further notes. HSE06's is over 2.5."}, {"member": "(+1/0)", "note": "HSE06's is over 2.5."}, {"member": "(0/-1)", "note": "-1 is never the stable charge. HSE06's, DD-r²SCAN's, HISS's and r²SCAN's rest on an extended curve.", "DD-r²SCAN": 0.06}, {"member": "(-1/-2)", "note": "-1 is never the stable charge. DD-r²SCAN's rests on an extended curve.", "HSE06": 0.04, "DD-r²SCAN": 0.0, "HISS": 0.0, "r²SCAN": 0.07}]}, {"quantity": "the classical barrier to capturing a hole, in eV, where the level is in the gap and the curves give one under 2.5", "methods_and_checks": ["DFT, in supercells of 120 to 224 sites, with the screened hybrid HSE06, r²SCAN with 1/ε∞ of exact exchange (DD-r²SCAN), the middle-range hybrid HISS and plain r²SCAN. Each has its own band edges and its own curves, along the line between the two charges' minima. A small v is a vacancy. These missed their lab check: half of 16 in HSE06 were 0.12 to 2.3 eV where the measured activation energy is under 0.09, so a high one doesn't show that the real capture is slow."], "members": [{"member": "(+2/+1)", "note": "Its own record has further notes. DD-r²SCAN's and HISS's rest on an extended curve.", "DD-r²SCAN": 0.0, "HISS": 0.09}, {"member": "(+1/0)", "note": "DD-r²SCAN's, HISS's and r²SCAN's rest on an extended curve.", "HSE06": 0.01, "DD-r²SCAN": 0.02, "HISS": 0.01, "r²SCAN": 0.05}, {"member": "(0/-1)", "note": "-1 is never the stable charge. HSE06's is over 2.5."}, {"member": "(-1/-2)", "note": "-1 is never the stable charge. HSE06's is over 2.5."}]}]}